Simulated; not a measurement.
{"formula": "RbNaPtH6", "space_group": "P312", "property": "refractive index and optical absorption", "method": {"name": "r²SCAN by independent particles, moved to HSE06's gap, without excitons, local fields, phonons or spin–orbit coupling", "program": "dft", "known_error": "In our tests on 54 crystals with direct gaps over 1.2 eV, it missed the refractive index measured below the gap by 3% on average, while Abbe numbers were about a quarter too high, and absorption near the edge was often only half the measured."}, "notes": ["If p, d or f levels of Pt form a band edge, spin–orbit coupling mixes them, which can brighten a weak or forbidden transition, though not one that parity forbids, and can shrink the spread between polarisations.", "The onsets share the error of HSE06's gap. In our tests on nine compounds of Pd, Pt or Ir without moments, none an oxide, fluoride or chloride, HSE06 missed the measured gap by 0.3 eV on average, either way.", "The remaining notes are on the crystal's structure and ground state.", "The gap in r²SCAN is typically 20 to 30% too narrow, by our tests.", "With spin–orbit coupling a gap in r²SCAN is usually too narrow, so it needn't be nearer the real one than the gap without."], "caution": "Some of these results are doubtful; see the notes after them.", "values": {"refractive_index_at_long_wavelengths": 1.71, "electronic_permittivity": 2.94, "refractive_index_at_589_nm": 1.75, "refractive_index_at_589_nm_by_polarisation": {"across c": 1.75, "along c": 1.76}, "birefringence_at_long_wavelengths": 0.01, "birefringence_at_589_nm": 0.012, "abbe_number": 26, "onset_of_direct_absorption_at_1_per_μm_eV": 5.52, "onset_above_band_gap_eV": 0.5, "onset_of_direct_absorption_at_10_per_μm_eV": 5.77, "direct_absorption_at_589_nm_per_μm": 0, "efficiency_of_an_ideal_solar_cell_0.5_μm_thick_by_direct_absorption_percent": 0.0}, "structure": {"cell": {"a": 5.372, "c": 5.612}, "sites": [["Rb", "1a", 0, 0, 0], ["Na", "1d", "1/3", "2/3", 0.5], ["Pt", "1f", "2/3", "1/3", 0.5], ["H", "6l", 0.4226, 0.0898, 0.6737]], "relaxed_in": "r²SCAN", "starting_structure": "a calculated one from the Alexandria database"}, "ground_state": {"method": "r²SCAN", "program": "dft", "energy_above_hull_meV_per_atom": 69, "magnetic_order": "none"}, "notes_on_the_results": {"notes": ["Every transition is moved up by 0.65 eV, which makes the least direct gap 5.42 eV, as in HSE06. The band gap in HSE06 is 5.03 eV, and without phonons nothing is absorbed between the two.", "The transition across r²SCAN's least direct gap, at L, is forbidden or nearly so: its Kane energy 2|p|²/m is under 0.01 eV. The first transition at that point whose mean Kane energy is 1 eV or more lies 0.40 eV higher.", "Some polarisation reaches 1 per μm at 5.51 eV, and at 5.61 eV all of them do, a spread of 0.11 eV. By axis, it is first reached at 5.51 eV across c and 5.61 eV along c.", "Up to 12 eV, the mean ε₂, smoothed by 0.1 eV, has peaks of 5.4 at 6.1 eV, 7.5 at 6.8 eV and 2.8 at 8.7 eV.", "Spin–orbit coupling, which is left out, narrows the least direct gap by 0.06 eV, and may move the onsets by as much."]}, "run_times": {"this_property": ["HSE06 single point with band energies (9 atoms, 4×4×4 k-mesh, bands at 1 k-point): 8 s on 16 vCPUs (Intel Xeon).", "r²SCAN single point with independent-particle optics (9 atoms, 150 k-points, 75-point k-mesh for the optics, 56 bands, k·p interpolation between the k-points): 23 s on 4 vCPUs (Intel Xeon).", "r²SCAN single point with independent-particle optics (9 atoms, 150 k-points, 1 k-point for the optics, 24 empty bands): 9 s on 4 vCPUs (Intel Xeon).", "Together these used 4.3 vCPU-minutes."]}}